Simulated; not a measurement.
{"formula": "LuCrO4Cl", "space_group": "C2/m", "property": "spin–orbit splittings at the band edges", "method": {"name": "r²SCAN with spin–orbit coupling", "program": "dft", "known_error": "In our tests on 11 semiconductors with no atom heavier than tellurium, r²SCAN's split-off energies were typically 5% under the measured ones (in Carrier and Wei, arXiv:cond-mat/0403409), while its gaps are usually too narrow, and its spin splittings have had only one test against measurement (Sakano et al., arXiv:1205.3005)."}, "notes": ["The bands, and so the gap, were made self-consistent with spin–orbit coupling, with no atom moved.", "The crystal has an inversion, which with time reversal keeps every level twofold, so no band's spins are split.", "r²SCAN puts lutetium's filled 4f level too high, so it may form the valence top here or mix into it, where a real crystal's doesn't.", "Coordinates of k are in the reciprocal axes of the conventional cell.", "The remaining notes are on the crystal's structure and ground state.", "The gap in r²SCAN is typically 20 to 30% too narrow, by our tests."], "values": {"r²SCAN_gap_without_the_coupling_eV": 1.55, "r²SCAN_gap_with_the_coupling_eV": 1.55, "valence_top_at": "near k = (0.08, 0.46, 0)", "conduction_bottom_at": "zone-boundary point k = (0, 0, 0.5)", "valence_spin_splitting_meV": 0, "valence_spin_splitting_coefficient_α_eV_Å": 0, "conduction_spin_splitting_meV": 0, "conduction_spin_splitting_coefficient_α_eV_Å": 0}, "structure": {"cell": {"a": 9.771, "b": 6.995, "c": 6.527, "beta": 105.61}, "sites": [["Lu", "4i", 0.2238, 0, 0.1131], ["Cr", "4i", 0.3613, 0, 0.7306], ["Cl", "4i", 0.0145, 0, 0.7614], ["O", "4i", 0.2871, 0, 0.4784], ["O", "4i", 0.4678, 0, 0.2265], ["O", "8j", 0.1913, 0.3147, 0.1482]], "relaxed_in": "r²SCAN", "starting_structure": "a guess, made by putting other elements into a known structure and scaling its cell"}, "ground_state": {"method": "r²SCAN", "program": "dft", "energy_above_hull_meV_per_atom": 0, "magnetic_order": "none"}, "notes_on_the_results": {"notes": ["Without the coupling, neither edge is a threefold level that lies clear of the other bands, so no split-off energy is given."]}, "run_times": {"this_property": ["r²SCAN+SOC single point with band energies (14 atoms, 48 k-points, with a search for the band edges over many further k-points): 3.4 min on 16 vCPUs (AMD EPYC)."]}}